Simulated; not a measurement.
{"formula": "Hf6PdGa2", "space_group": "P-62m", "property": "orbital make-up of the electronic states", "method": {"name": "r²SCAN, with Löwdin's projections of the states", "program": "our DFT code", "known_error": "In our tests on 61 crystals, our DFT code and VASP agreed within 0.05 eV on a centre and 1 point on a share nine times in ten, but another choice of orbitals often changes a share by 10 to 60% of itself, and typically moves a centre by 0.1 eV, or by 0.3 for an early metal's d and 0.7 for a metal's p."}, "notes": ["Our DFT code projects the states on free atoms' orbitals, made orthogonal by Löwdin's method, and our own script averages over energy, so counts and shares are approximate.", "A shell's centre is the mean energy of the middle 80% of its filled states, over all its element's atoms, and its marks are the means around their 10% and 90% points. Its count includes its share of the bonds, so a formally empty shell has one too.", "Energies are from the Fermi level, and states are counted down to −12 eV, or −17 for Hf 5d, Ga 4s and Ga 4p. A shell may have gaps between its marks, so its centre is a mean and needn't be a level. Weight in a distant band can pull a mark far out, and the centre too.", "Densities of states are of both spins, and are converged to about 5%, except beside narrow peaks and in dips. Those at the Fermi level are averaged over about 0.1 eV, so beside a steep edge they take in its tail.", "The rest of the states lies in shells that aren't named, such as most elements' outer s, or in no orbital, as between the atoms. Most metals' empty p shells aren't projected on, so their neighbours' counts and shares take in part of that weight.", "These states are calculated without spin–orbit coupling, which would split Hf 5d."], "values": {"filled_shells": {"Hf 5d": {"electrons_per_atom": 3.0, "centre_eV": -1.67, "lower_mark_eV": -4.9, "upper_mark_eV": -0.3}, "Pd 4d": {"electrons_per_atom": 9.0, "centre_eV": -4.49, "lower_mark_eV": -5.0, "upper_mark_eV": -3.1}, "Ga 4s": {"electrons_per_atom": 1.1, "centre_eV": -6.57, "lower_mark_eV": -8.2, "upper_mark_eV": -3.1}, "Ga 4p": {"electrons_per_atom": 2.5, "centre_eV": -2.4, "lower_mark_eV": -5.3, "upper_mark_eV": -0.6}}, "states_at_the_fermi_level_per_eV_per_atom": 0.73, "mean_states_per_eV_per_atom_in_ranges_from_the_fermi_level": {"−1.5 to 0 eV": 0.97, "−0.3 to 0 eV": 1.05, "0 to 0.3 eV": 0.61, "0 to 1.5 eV": 0.59}, "shares_at_the_fermi_level_percent": {"Hf 5d": 79, "Ga 4p": 6, "Pd 4d": 2, "the rest": 12}, "states_at_the_fermi_level_per_eV_per_atom_of_its_element": {"Hf 5d": 0.87, "Pd 4d": 0.14, "Ga 4s": 0.016, "Ga 4p": 0.21}}, "structure": {"cell": {"a": 7.833, "c": 3.351}, "sites": [["Hf", "3f", 0.4013, 0, 0], ["Hf", "3g", 0.7328, 0, 0.5], ["Pd", "1a", 0, 0, 0], ["Ga", "2d", "1/3", "2/3", 0.5]], "relaxed_in": "r²SCAN", "starting_structure": "a calculated one from the Alexandria database"}, "ground_state": {"method": "r²SCAN", "program": "our DFT code", "energy_above_hull_meV_per_atom": 41, "magnetic_order": "none"}, "notes_on_the_results": {"notes": ["Within 1.5 eV of the Fermi level the density of states, per eV and atom and averaged over about 0.1 eV, is highest (1.69) at −0.60 eV. It stays above half of that from −0.78 to −0.03 eV. Within 1.5 eV of the Fermi level it is lowest (0.53) at +1.00 eV."]}, "run_times": {"this_property": ["Our DFT code, r²SCAN single point with density of states (9 atoms, 396 k-points, 2,000-point k-mesh for the density of states): 25 s on 16 vCPUs (AMD EPYC)."]}}